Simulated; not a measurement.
{"formula": "BaInGeF", "space_group": "P4/nmm", "property": "band gap", "method": {"name": "HSE06, without phonons or spin–orbit coupling, but for the values that name the coupling", "program": "dft", "known_error": "In our tests HSE06 closed several narrow gaps, of up to 0.3 eV, and an optical one of 0.75 eV. A zero can also be false where the real crystal has a lower symmetry."}, "notes": ["The calculation keeps the crystal's symmetry, so it could miss a gap that needs orbitals or charges to order, or atoms to pair.", "The change that spin–orbit coupling makes to the gap is from HSE06 made self-consistent with it."], "caution": "The crystal's structure or ground state is in some doubt; see the notes after the results.", "values": {"band_gap_eV": 0.0, "band_gap_with_spin_orbit_eV": 0.0}, "structure": {"origin_choice": 2, "cell": {"a": 4.452, "c": 9.552}, "sites": [["Ba", "2c", 0.25, 0.25, 0.3503], ["In", "2a", 0.75, 0.25, 0], ["Ge", "2c", 0.25, 0.25, 0.8178], ["F", "2b", 0.75, 0.25, 0.5]], "relaxed_in": "r²SCAN+rVV10", "starting_structure": "a calculated one, made by putting other elements into a structure from the Materials Project or the Crystallography Open Database and relaxing it with the learned potential PET-OMat"}, "ground_state": {"method": "r²SCAN+rVV10", "program": "dft", "energy_above_hull_meV_per_atom": 0, "band_gap_eV": 0.0, "magnetic_order": "none"}, "notes_on_the_results": {"notes": ["The valence and conduction bands overlap, by at least 0.40 eV.", "With the coupling, the valence and conduction bands overlap, by at least 0.31 eV.", "The remaining notes are on the crystal's structure and ground state.", "The ground state's bands, in r²SCAN+rVV10, touch or overlap only slightly, and that functional can close a real gap."]}, "run_times": {"this_property": ["HSE06 single point with band energies (8 atoms, 72 k-points, bands at 3 k-points): 63 s on 16 vCPUs (Intel Xeon).", "r²SCAN+SOC single point with band energies (8 atoms, 144 k-points, with a search for the band edges over many further k-points): 18 s on 16 vCPUs (AMD EPYC).", "HSE06+SOC single point with band energies (8 atoms, 72 k-points, bands at 1 k-point): 3.1 min on 16 vCPUs (AMD EPYC).", "r²SCAN single point, 2 runs (8 atoms): 8 s (75 k-points) and 12 s (486 k-points) on 4 vCPUs (AMD EPYC).", "r²SCAN single point with band energies, 3 runs (8 atoms, 256 k-points): from 10 s (bands at 15 k-points) to 32 s (bands at 126 k-points) on 4 vCPUs (AMD EPYC), summing to 55 s.", "r²SCAN single point with band energies (8 atoms, 256 k-points, bands at 379 k-points): 11 s on 16 vCPUs (AMD EPYC).", "Together these used 79 vCPU-minutes."]}}